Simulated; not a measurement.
{"formula": "Cu2FeSbO6", "space_group": "P1", "property": "band gap", "method": {"name": "HSE06, without phonons or spin–orbit coupling, but for the values that name the coupling", "program": "dft", "known_error": "In our tests on 44 magnetic insulators of 3d metals, HSE06 missed the measured gap, mostly an edge of absorption, by 0.7 eV on average, and was usually too wide."}, "notes": ["Whether the gap is direct is judged in the zone of the magnetic cell, which is twice as large as the crystal's primitive cell and folds its bands.", "Excitations within a partly filled d shell can absorb light far below this gap.", "That is with the moments along c, and is only an estimate, since a magnet's band edges may be other states in the two methods.", "The remaining notes are on the crystal's structure and ground state.", "r²SCAN binds monovalent Cu in oxides too weakly against divalent Cu and the metal, by about 0.1 eV for each Cu atom in our test against measurement. So it makes Cu₂O unstable against CuO and Cu, though the real one is stable.", "r²SCAN+U can choose the wrong magnetic order, or give one to a crystal that really has none."], "caution": "The crystal's structure or ground state is in some doubt; see the notes after the results.", "values": {"band_gap_eV": 3.02, "gap_type": "indirect", "least_direct_gap_eV": 3.13, "band_gap_with_spin_orbit_eV": 3.01, "sizes_of_the_largest_moments_within_atomic_spheres_μB": {"Fe": 3.99, "Cu": 0.76, "O": 0.18}}, "structure": {"cell": {"a": 5.097, "b": 5.168, "c": 5.404, "alpha": 88.09, "beta": 62.31, "gamma": 60.48}, "sites": [["Cu", "1a", 0, 0, 0], ["Cu", "1a", 0.0161, 0.4887, 0.481], ["Fe", "1a", 0.5815, 0.2097, 0.6137], ["Sb", "1a", 0.605, 0.6977, 0.0927], ["O", "1a", 0.0987, 0.5807, 0.788], ["O", "1a", 0.116, 0.7985, 0.2981], ["O", "1a", 0.4602, 0.9393, 0.8294], ["O", "1a", 0.5337, 0.0653, 0.2826], ["O", "1a", 0.7669, 0.4369, 0.3246], ["O", "1a", 0.7759, 0.3124, 0.8121]], "relaxed_in": "r²SCAN+U (U = 2.5 eV on Fe)", "starting_structure": "a calculated one from the Alexandria database"}, "ground_state": {"method": "r²SCAN+U", "program": "dft", "energy_above_hull_meV_per_atom": 88, "band_gap_eV": 0.79, "band_gap_with_spin_orbit_eV": 0.77, "magnetic_order": "antiferromagnetic"}, "notes_on_the_results": {"notes": ["The gap with spin–orbit coupling is HSE06's, less the 0.01 eV that the coupling takes from the gap in r²SCAN+U on this structure.", "The remaining notes are on the crystal's structure and ground state.", "The crystal's relaxation began in space group R3 with 10 atoms in the primitive cell, and didn't keep that symmetry.", "Against the structure on which the magnetic orders were first compared, the lowest one's relaxation strains the crystal by up to 3.8% and shifts atoms by up to 0.14 Å."]}, "run_times": {"this_property": ["HSE06 single point with band energies (20 atoms, 32 k-points, bands at 2 k-points, spin-polarised): 86 s on 16 vCPUs (AMD EPYC)."]}}